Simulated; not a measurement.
{"formula": "Cr2FeAl", "space_group": "F-43m", "property": "Bader charges", "method": {"name": "r²SCAN, with Bader's analysis of the density", "program": "our DFT code", "known_error": "In our tests on over 100 crystals, our DFT code's and VASP's mean charges of an element differed by 0.01 e in the median, and by about 0.3 e at most, in perchlorates, where our DFT code's match a calculation with all the electrons."}, "notes": ["Sites are numbered by element in the order of the structure's list, and are given only where an element's atoms differ by 0.05 e or more.", "A Bader charge is not an oxidation state: in a salt it's usually smaller, and in an alloy it also counts how the atoms share the space.", "Our own script averages the atoms' charges, and gives any maximum of the density on a bond between two like atoms of a non-metal or metalloid to those atoms.", "The remaining notes are on the crystal's structure and ground state.", "r²SCAN puts the magnetic metals Cr, Fe and Co too low in energy beside many of their compounds, so one that has been made can seem unstable, most of all where that element is among its competing phases.", "r²SCAN can choose the wrong magnetic order, or give one to a crystal that really has none."], "caution": "The crystal's structure or ground state is in some doubt; see the notes after the results.", "structure": {"cell": {"a": 5.863}, "sites": [["Cr", "4a", 0, 0, 0], ["Cr", "4c", 0.25, 0.25, 0.25], ["Fe", "4b", 0.5, 0.5, 0.5], ["Al", "4d", 0.75, 0.75, 0.75]], "relaxed_in": "r²SCAN", "starting_structure": "a calculated one from the Open Quantum Materials Database"}, "values": {"mean_charges_e": {"Cr": 0.05, "Fe": -1.16, "Al": 1.07}, "charges_of_unlike_sites_e": {"Cr1": -0.17, "Cr2": 0.27}, "mean_basin_volumes_Å3": {"Cr": 12.8, "Fe": 16.1, "Al": 8.8}}, "ground_state": {"method": "r²SCAN", "program": "our DFT code", "energy_above_hull_meV_per_atom": 177, "magnetic_order": "ferrimagnetic"}, "notes_on_the_results": {"notes": ["The remaining notes are on the crystal's structure and ground state.", "Calculated moments can open a gap as narrow as this crystal's in one that is really a metal, as r²SCAN's do in TaSe₂, though a real gap may also be wider."]}, "run_times": {"this_property": ["Our DFT code, r²SCAN single point with Bader charges (4 atoms, 16×16×16 k-mesh, spin-polarised): 98 s on 4 vCPUs (Intel Xeon)."]}}